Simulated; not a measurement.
{"formula": "Si3N4", "space_group": "P6_3/m", "property": "point defect", "of": {"defect": "Pd on Si's site"}, "method": {"name": "DD-RSH-CAM supercell at one k-point, with the atoms relaxed from where r²SCAN left them after a search in PBEsol, and corrected for its size", "program": "VASP 6.6.1, with our DFT code for the band gap and the permittivities, and pydefect 0.10.1 for the correction", "known_error": "Only four levels of V to Ni in semiconductors were checked, which were 0.5 eV from measured ones on average and up to 1.2; those tests had no relaxation in the hybrid and no 4d or 5d guest. This method failed a later check on impurities of many sorts, though it would have passed without the cases in Ge. It missed 6 of 24 measured levels, and we allowed at most a fifth. With each missed one put at a band edge, it was off by 19% of the gap on average, and a guess of mid-gap by 28%. That leaves out 82 more, which it hadn't settled or hadn't been run for. Of the 17 in hosts other than Ge it missed 3, and was off by 14%, against that guess's 25%."}, "notes": ["Where Pd has a partly filled d or f shell, its levels are less sure, since its starting structures and spins come from semilocal functionals, and a hybrid too can misplace such a shell.", "Each charge's spin was chosen at a k-point that splits degenerate levels, and in PBEsol unless another came close there, so a higher one may be the true one. Only the nearest neighbours are listed, so longer bonds may be left out.", "The remaining notes are on the crystal's structure and ground state.", "The gap in r²SCAN is typically 20 to 30% too narrow, by our tests."], "caution": "Some of these results are doubtful; see the notes after them.", "values": {"host_band_gap_eV": 6.92, "stable_charges": [1, 0, -1, -2, -3, -4], "transition_levels": [{"charges": "+1/0", "above_valence_band_eV": 0.82, "below_conduction_band_eV": 6.1}, {"charges": "0/-1", "above_valence_band_eV": 2.05, "below_conduction_band_eV": 4.87}, {"charges": "-1/-2", "above_valence_band_eV": 2.89, "below_conduction_band_eV": 4.02}, {"charges": "-2/-3", "above_valence_band_eV": 4.92, "below_conduction_band_eV": 1.99}, {"charges": "-3/-4", "above_valence_band_eV": 5.49, "below_conduction_band_eV": 1.43}], "capture_of_a_carrier": {"charge_before": -1, "captures": "electron", "zero_phonon_line_eV": 4.02, "relaxation_energy_eV": 1.08, "mean_phonon_energy_meV": 81, "huang_rhys_factor": null, "classical_barrier_to_nonradiative_capture_eV": 2.01, "emission_peak_if_radiative_eV": 2.94, "emission_width_at_300_K_eV": 0.73}}, "structure": {"cell": {"a": 7.606, "c": 2.906}, "sites": [["Si", "6h", 0.1755, 0.4061, 0.25], ["N", "2c", "1/3", "2/3", 0.25], ["N", "6h", 0.3303, 0.2991, 0.25]], "relaxed_in": "r²SCAN", "starting_structure": "a measured one from the Crystallography Open Database"}, "ground_state": {"method": "r²SCAN", "program": "our DFT code", "energy_above_hull_meV_per_atom": 0, "magnetic_order": "none"}, "notes_on_the_results": {"notes": ["Charges from +2 to −4 were calculated, in a supercell of 84 atoms whose images lie 9.6 Å apart. There, at one mean-value k-point, away from Γ, VASP relaxed 37 defect structures with PBEsol, and then, with r²SCAN, the best at each charge that the defect held. A relaxation stops, often at its first step in the second functional, once it is predicted to gain under 4 meV more in the first or 8 meV in the second, and that gain is counted. One that runs out of steps may have up to 50 meV left. The size correction (after Kumagai and Oba) uses a static permittivity of 7.7.", "VASP then relaxed the perfect cell and seven of the defect's structures in DD-RSH-CAM, on the same lattice. The perfect cell's atoms moved by up to 0.01 Å, which gained 0.00 eV, and the defect's structures were given the same moves beforehand. The valence-band top is the perfect cell's highest level, moved by r²SCAN's step from its k-point to the true top. The gap of 6.92 eV is DD-RSH-CAM's by our DFT code on r²SCAN's structure, plus the 0.01 eV by which relaxing widened it at the cell's k-point. DD-RSH-CAM's share of exact exchange falls from 100% at short range to 25% at long range, which is the inverse of the crystal's electronic permittivity, and is half way between at 0.3 Å.", "With r²SCAN, VASP also ran the states that are stable or nearly so in a larger supercell, of 168 atoms whose images lie 13.2 Å apart, but at a charge of +2, a filled level lies too near an empty one there to be sure that it holds its electrons. So they all keep the first cell's energies, of which that state's is less sure than usual.", "As the Fermi level rises through the gap, the defect's charge goes from +1 to 0, then −1, then −2, then −3, then −4. (+1/0) lies 0.82 eV above the valence-band top and 6.10 eV below the conduction-band bottom. (0/−1) lies 2.05 eV above the valence-band top and 4.87 eV below the conduction-band bottom. (−1/−2) lies 2.89 eV above the valence-band top and 4.02 eV below the conduction-band bottom. (−2/−3) lies 4.92 eV above the valence-band top and 1.99 eV below the conduction-band bottom. (−3/−4) lies 5.49 eV above the valence-band top and 1.43 eV below the conduction-band bottom.", "Counting from the valence-band top, the study from r²SCAN's energies, in HSE06's gap of 5.8 eV, has (+1/0) at 0.75 eV; (0/−1) at 1.85 eV; (−1/−2) at 2.93 eV; (−2/−3) at 3.97 eV; (−3/−4) at 4.54 eV. That puts (+1/0) 5.02 eV, (0/−1) 3.92 eV, (−1/−2) 2.84 eV, (−2/−3) 1.80 eV and (−3/−4) 1.23 eV below HSE06's conduction-band bottom.", "At a charge of −2, with two unpaired electrons and 75% of the atoms' spin on one Pd, it has 4 N at 2.05 Å, where Si had 4 N at 1.73 Å. At a charge of −3, with one unpaired electron and 84% of the atoms' spin on one Pd, it has 4 N at 2.03 to 2.23 Å, where Si had 4 N at 1.73 Å, and lies 0.3 Å off the site. At a charge of −1, with one unpaired electron and 64% of the atoms' spin on one Pd, it has 4 N at 1.93 to 2.10 Å, where Si had 4 N at 1.73 Å, and lies 0.4 Å off the site. At a charge of −4, it has 3 N at 2.04 to 2.31 Å and 1 Si at 2.27 Å, where Si had 4 N at 1.73 Å (of which 1 N is now 2.50 Å away), and lies 0.7 Å off the site, and one N atom has moved 1.0 Å away from the defect's site. At a charge of 0, with two unpaired electrons and 49% of the atoms' spin on one Pd, it has 4 N at 1.88 to 2.06 Å, where Si had 4 N at 1.73 Å.", "The defect's own relaxation in DD-RSH-CAM gained 0.13 eV at +2, 0.11 eV at +1, 0.04 eV at 0, 0.05 eV at −1, 0.02 eV at −2, 0.23 eV at −3 and 0.09 eV at −4.", "At a charge of −1 the defect can capture an electron from the conduction-band bottom, which frees 4.02 eV. The atoms then move, by 4.8 amu^½ Å in mass-weighted distance, and give 1.08 eV to phonons, so the emission peaks at 2.94 eV. Of that relaxation, 0.26 eV is the correction for the cell's size, mostly for the ions' polarisation beyond it. The motion and its forces are only those within the cell. By the forces that set off that motion, the phonons' mean energy is 81 meV, and so the Huang–Rhys factor is 13. That makes the band 0.70 eV wide at half its height in the cold, and 0.73 eV at 300 K. The two states' parabolas cross 2.0 eV up, which is the classical barrier to capture without light. Any error in DD-RSH-CAM's gap passes into these energies. Stiff modes rule the phonons' mean energy, and far softer ones the atoms' motion, so that Huang–Rhys factor can't be trusted. This isn't the light of a transition within Pd's own d or f shells, which wasn't calculated. This hybrid's light wasn't checked against measurement.", "In r²SCAN another spin lay about as low at a charge of 0 and −2. The hybrid may not have been run with that spin, so such a charge may be more stable than it seems here.", "The functionals r²SCAN, HSE06 and DD-RSH-CAM agree that this defect can turn positive (a donor level) or negative (an acceptor level), and that it is stable at a charge of +1, 0, −1, −2, −3 and −4. A level counts here however deep it is, and needn't dope the crystal. Of the levels that can be compared, (−1/−2) differs most: r²SCAN, HSE06 and DD-RSH-CAM put it 51%, 46% and 42% of the way up their gaps, and differ by 9% of the gap. These results aren't independent: each hybrid starts from r²SCAN's structures and spins and tries no other charge, and r²SCAN takes HSE06's band edges.", "Across a series of dopants on Si's site in this crystal, r²SCAN, HSE06 and DD-RSH-CAM mostly agree on the trend of the levels that all three give as values. Among 17 dopants, 121 pairs of those levels have the same charges and lie at least 5% of the gap apart in some functional, and all three put 120 of these pairs in the same order. That leaves out any level that one of them doesn't settle, on which they may agree less. On whether a dopant can turn positive, negative, both or neither anywhere in the gap, they agree for 11 of the 12 whose stable charges all three give."]}, "run_times": {"this_property": ["Our DFT code, r²SCAN DFPT permittivity and Born charges with their ground state (14 atoms, 72 k-points, further k-points of its own for the field's response): 6 s on 16 vCPUs (Intel Xeon).", "Our DFT code, RPA@r²SCAN dielectric matrix at one q-point with its ground state (14 atoms, 3 k-points, 1,307 empty bands, 150 eV screening cutoff): 10 s on 16 vCPUs (AMD EPYC).", "Our DFT code, DD-RSH-CAM single point (14 atoms, 63 k-points): 14 s on 16 vCPUs (AMD EPYC).", "Our DFT code, DD-RSH-CAM's screened stand-in single point with band energies (14 atoms, 63 k-points, bands at 6 k-points): 41 s on 16 vCPUs (AMD EPYC).", "Our DFT code, r²SCAN single point (14 atoms, 72 k-points): 5 s on 4 vCPUs (AMD EPYC).", "Our DFT code, HSE06 single point with band energies (14 atoms, 63 k-points, bands at 6 k-points): 34 s on 16 vCPUs (AMD EPYC).", "Our DFT code, r²SCAN single point with band energies (14 atoms, 160 k-points, bands at 4 k-points): 6 s on 4 vCPUs (AMD EPYC).", "Our DFT code, r²SCAN DFPT Γ-point phonons, permittivity and Born charges with their ground state (14 atoms, 72 k-points, further k-points of its own for the field's response): 18 s on 16 vCPUs (AMD EPYC).", "pydefect, finite-size charge corrections, 49 runs: 2 to 6 s each on 4 vCPUs (AMD EPYC), summing to 2.0 min.", "Its runs, timed or not, include those on the perfect crystal, and the semilocal search for the defect's structures."]}}